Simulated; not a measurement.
{"material": "amorphous Si₇₈Mg₁₄Ge₈ oxide", "family": "silicate glasses and oxynitrides", "design": {"base": "Si", "second": "Mg", "second_percent": 14, "third": "Ge", "third_percent": 8, "fourth": null, "fourth_percent": 0, "nitrogen": 0}, "nominal_atomic_percent": {"Ge": 2.8, "Mg": 4.9, "O": 65.03, "Si": 27.27}, "method": "One cell of this glass, which learned potentials quenched from the melt and DFT then relaxed. One cell's values scatter about the glass's. Springs kept the hot anions from pairing. So fast a quench leaves more disorder than a real glass has, and the composition may really crystallise or unmix. VASP then calculated the cells in r²SCAN+rVV10 at one k-point, without spin. A cell counts as relaxed if no force is over 0.15 eV/Å. A learned potential proposes how the ions follow a strain or a field, and directions in which it slides are pinned. That can leave one cell's modulus a fifth too high. The moduli are Voigt's averages, an upper bound. Neighbours are counted within 1.32 times the cation's usual distance to its three nearest anions, and their means are over the cations. The mean bond length averages each kind of bond's median. The formation energy is from the elements' crystals and molecules, whose runs had their own cutoff and k-meshes, with no correction. The electrons' responses are plain r²SCAN's. The spectrum is of independent electrons on a finer mesh, with the empty bands raised by HSE06's shift. Tauc's line is fitted where α is 30,000 to 200,000 per cm, and no gap is given where it ends well below the cells' lowest transitions. The index is at 633 nm, from ε∞ in a finite field, with that spectrum's dispersion.", "check_against_measurements": {"summary": "Against measurements on dense films and bulk glasses of oxides and oxynitrides, this method's mean error, and its root-mean-square error in a change, were: density 1% low and 5% (45 cases); Young's modulus 18% low and 21% (29 cases); index 1% high and 3% (34 cases); dielectric constant κ 3% low and 37% (76 cases); Tauc gap 13% low and 23% (31 cases, and 1 with no value). Over amorphous materials of all sorts, they were 1% high and 2% for 50 bond lengths, and 1% high and 13% for 53 coordination numbers. No formation energy or thermal conductivity was compared.", "properties": {"density": {"bar": "met", "least_change_taken_as_resolved": "12%"}, "Young's modulus": {"bar": "missed, with an error in a change of 21% (23% among films), against a bar of 11% and 64% for predicting no change", "least_change_taken_as_resolved": "26%"}, "refractive index": {"bar": "missed, with an error in a change of 4.1% among films, against a bar of 3.5% and 19% for predicting no change", "least_change_taken_as_resolved": "7%"}, "dielectric constant κ": {"bar": "missed, with an error in a change of 37% (45% among films), against a bar of 15% and 90% for predicting no change", "least_change_taken_as_resolved": "57%"}, "Tauc gap": {"bar": "missed, with an error in a change of 23%, against a bar of 9% and 39% for predicting no change", "least_change_taken_as_resolved": "26%"}, "mean bond length": {"bar": "missed, with an error in a change of 2.7% among films, against a bar of 2% and 22% for predicting no change", "least_change_taken_as_resolved": "4%"}, "mean coordination number": {"bar": "missed, with an error in a change of 13% (15% among films), against a bar of 10% and 69% for predicting no change", "least_change_taken_as_resolved": "17%"}}}, "atoms_in_the_cell": {"Ge": 3, "Mg": 5, "O": 65, "Si": 27}, "density_g_per_cm3": 2.352, "youngs_modulus_gpa": 70.202, "mean_coordination": 4.029, "mean_bond_length_angstrom": 1.684, "formation_energy_ev_per_atom": -2.841, "bulk_modulus_gpa": 50.202, "shear_modulus_gpa": 27.705, "failures": [], "structure_from_the_learned_potential": {"cubic_cell_side_angstrom": 11.485, "positions_angstrom": {"Ge": [[8.796, 11.123, 8.823], [0.872, 6.434, 3.057], [8.94, 3.798, 2.101]], "Mg": [[4.943, 9.232, 11.005], [8.122, 9.638, 0.252], [9.401, 10.465, 6.21], [10.724, 8.088, 5.541], [3.542, 6.877, 0.67]], "O": [[1.968, 4.068, 10.421], [2.457, 6.699, 10.413], [2.51, 7.063, 3.338], [6.77, 9.296, 3.651], [5.265, 3.346, 2.365], [4.578, 5.394, 3.834], [2.324, 11.032, 1.981], [2.334, 1.505, 5.592], [4.445, 7.597, 5.161], [0.475, 7.013, 1.444], [2.436, 10.567, 4.564], [0.088, 10.956, 9.067], [4.532, 10.117, 2.885], [3.488, 2.202, 0.089], [9.079, 8.905, 4.914], [4.702, 2.596, 5.55], [5.484, 5.824, 6.884], [10.394, 2.99, 1.689], [1.455, 8.664, 8.61], [3.21, 8.815, 0.566], [7.094, 8.003, 9.568], [7.904, 9.829, 7.668], [7.315, 6.447, 0.258], [6.297, 9.303, 0.972], [1.746, 10.783, 7.078], [8.067, 7.283, 2.84], [11.452, 7.736, 10.521], [8.6, 3.585, 3.821], [9.571, 0.368, 7.511], [4.996, 7.272, 10.847], [1.347, 2.753, 1.234], [7.3, 2.304, 5.782], [0.689, 4.723, 2.873], [5.732, 10.214, 9.136], [8.913, 10.709, 1.553], [3.92, 0.997, 3.581], [0.251, 2.327, 3.756], [6.3, 5.45, 9.412], [5.859, 1.287, 0.828], [11.072, 0.075, 2.702], [4.957, 1.203, 9.752], [0.082, 0.144, 5.246], [11.364, 6.947, 4.304], [5.82, 3.425, 7.766], [3.01, 3.387, 3.664], [7.599, 3.18, 1.2], [4.126, 11.051, 0.039], [1.679, 10.622, 10.933], [1.239, 1.63, 10.259], [11.307, 9.527, 1.112], [9.041, 10.101, 10.144], [10.986, 9.34, 6.955], [9.418, 7.851, 0.668], [1.167, 5.975, 8.635], [7.024, 1.575, 3.233], [4.943, 7.624, 2.523], [7.079, 7.234, 5.286], [5.7, 0.831, 7.296], [3.44, 5.111, 1.487], [5.733, 8.359, 7.292], [9.318, 5.409, 1.619], [10.887, 0.363, 0.066], [3.78, 4.95, 8.712], [9.334, 1.121, 4.502], [7.465, 0.727, 9.308]], "Si": [[5.695, 7.232, 6.131], [1.188, 7.379, 9.539], [7.824, 8.194, 4.183], [5.89, 2.3, 6.593], [3.466, 2.16, 4.613], [5.983, 0.39, 8.831], [11.065, 8.038, 0.588], [5.343, 4.907, 8.207], [3.301, 11.032, 3.278], [8.051, 2.14, 4.363], [2.729, 10.317, 0.596], [4.615, 1.111, 11.317], [6.411, 2.331, 1.926], [8.456, 6.731, 1.375], [2.416, 5.287, 9.498], [0.646, 9.932, 7.934], [0.356, 3.24, 2.4], [10.447, 10.925, 1.351], [10.896, 0.965, 4.005], [6.418, 6.734, 10.407], [4.022, 4.313, 2.725], [6.689, 9.05, 8.376], [0.55, 0.173, 10.447], [4.073, 6.916, 3.734], [1.979, 2.682, 11.249], [5.691, 9.104, 2.456], [1.667, 0.025, 5.649]]}}, "structure_relaxed_by_dft": {"cubic_cell_side_angstrom": 11.471, "positions_angstrom": {"Ge": [[8.809, 11.112, 8.812], [0.874, 6.422, 3.055], [8.928, 3.786, 2.092]], "Mg": [[4.925, 9.226, 10.986], [8.108, 9.628, 0.238], [9.388, 10.456, 6.199], [10.708, 8.085, 5.534], [3.549, 6.867, 0.676]], "O": [[1.962, 4.067, 10.413], [2.458, 6.694, 10.407], [2.516, 7.052, 3.311], [6.756, 9.301, 3.646], [5.26, 3.329, 2.365], [4.592, 5.39, 3.82], [2.303, 11.024, 1.974], [2.334, 1.506, 5.592], [4.435, 7.595, 5.154], [0.459, 7.01, 1.447], [2.433, 10.554, 4.559], [0.076, 10.949, 9.053], [4.518, 10.114, 2.864], [3.491, 2.205, 0.089], [9.072, 8.913, 4.9], [4.706, 2.587, 5.54], [5.481, 5.811, 6.869], [10.38, 2.966, 1.682], [1.464, 8.663, 8.609], [3.198, 8.796, 0.572], [7.105, 7.989, 9.559], [7.903, 9.821, 7.654], [7.293, 6.435, 0.265], [6.288, 9.299, 0.957], [1.749, 10.774, 7.079], [8.055, 7.285, 2.836], [11.436, 7.732, 10.506], [8.589, 3.584, 3.816], [9.572, 0.382, 7.489], [4.984, 7.274, 10.824], [1.354, 2.734, 1.239], [7.301, 2.301, 5.789], [0.672, 4.714, 2.86], [5.743, 10.197, 9.14], [8.876, 10.71, 1.543], [3.901, 1.007, 3.565], [0.261, 2.315, 3.754], [6.29, 5.439, 9.402], [5.848, 1.262, 0.833], [11.045, 0.069, 2.706], [4.959, 1.199, 9.74], [0.081, 0.136, 5.245], [11.37, 6.922, 4.327], [5.81, 3.41, 7.768], [3.003, 3.402, 3.67], [7.592, 3.154, 1.19], [4.102, 11.035, 0.03], [1.657, 10.591, 10.917], [1.247, 1.623, 10.248], [11.276, 9.521, 1.118], [9.058, 10.075, 10.128], [10.97, 9.329, 6.954], [9.396, 7.841, 0.657], [1.16, 5.971, 8.624], [7.018, 1.562, 3.238], [4.946, 7.62, 2.514], [7.071, 7.236, 5.279], [5.707, 0.814, 7.283], [3.441, 5.098, 1.474], [5.728, 8.347, 7.291], [9.302, 5.402, 1.623], [10.866, 0.371, 0.07], [3.773, 4.944, 8.697], [9.324, 1.123, 4.506], [7.47, 0.719, 9.303]], "Si": [[5.685, 7.225, 6.124], [1.191, 7.373, 9.531], [7.812, 8.198, 4.176], [5.887, 2.291, 6.59], [3.46, 2.168, 4.608], [5.987, 0.384, 8.824], [11.041, 8.034, 0.586], [5.336, 4.898, 8.194], [3.287, 11.024, 3.266], [8.041, 2.141, 4.365], [2.709, 10.296, 0.595], [4.606, 1.105, 11.302], [6.404, 2.31, 1.925], [8.439, 6.723, 1.373], [2.41, 5.281, 9.485], [0.648, 9.923, 7.93], [0.357, 3.227, 2.397], [10.415, 10.92, 1.351], [10.881, 0.963, 4.007], [6.409, 6.727, 10.393], [4.024, 4.306, 2.719], [6.693, 9.036, 8.367], [0.542, 0.174, 10.435], [4.075, 6.91, 3.725], [1.98, 2.68, 11.238], [5.685, 9.105, 2.444], [1.665, 0.025, 5.648]]}}, "run_times": ["melt and quench on the learned potential PET-MAD-S 1.6 (with VASP's single points, to correct its pressure), 6 runs (98 to 100 atoms): 7,437 to 9,885 s each on 4 vCPUs (AMD EPYC).", "r²SCAN+rVV10 relaxation in VASP, 6 runs (98 to 100 atoms): 530 to 1,131 s each on 16 vCPUs (AMD EPYC, Intel Xeon).", "r²SCAN response to a field in VASP, 4 runs (100 atoms): 936 to 1,925 s each on 16 vCPUs (AMD EPYC).", "r²SCAN response to a field in VASP (again, by damped steps, as the Born charges had missed their sum rule), 4 runs (100 atoms): 2,071 to 2,993 s each on 16 vCPUs (AMD EPYC).", "r²SCAN+rVV10 force constants in VASP, 4 runs (100 atoms): 1,185 to 1,568 s each on 16 vCPUs (AMD EPYC).", "r²SCAN+rVV10 elastic constants in VASP, 6 runs (98 to 100 atoms): 1,250 to 2,154 s each on 16 vCPUs (AMD EPYC, Intel Xeon).", "HSE06 levels in VASP, 4 runs (100 atoms): 161 to 259 s each on 16 vCPUs (AMD EPYC, Intel Xeon).", "r²SCAN optical spectrum in VASP, 4 runs (100 atoms): 429 to 936 s each on 16 vCPUs (AMD EPYC)."]}